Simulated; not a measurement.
{"material": "amorphous Zr₇₅Al₁₃Ti₁₂ oxide", "family": "amorphous high-κ oxides", "design": {"base": "Zr", "second": "Al", "second_percent": 13, "third": "Ti", "third_percent": 12, "fourth": null, "fourth_percent": 0, "nitrogen": 0}, "nominal_atomic_percent": {"Al": 4.43, "O": 65.93, "Ti": 4.09, "Zr": 25.55}, "method": "One cell of this glass, which learned potentials quenched from the melt and DFT then relaxed. One cell's values scatter about the glass's. Springs kept the hot anions from pairing. So fast a quench leaves more disorder than a real glass has, and the composition may really crystallise or unmix. VASP then calculated the cells in r²SCAN+rVV10 at one k-point, without spin. A cell counts as relaxed if no force is over 0.15 eV/Å. A learned potential proposes how the ions follow a strain or a field, and directions in which it slides are pinned. That can leave one cell's modulus a fifth too high. The moduli are Voigt's averages, an upper bound. Neighbours are counted within 1.32 times the cation's usual distance to its three nearest anions, and their means are over the cations. The mean bond length averages each kind of bond's median. The formation energy is from the elements' crystals and molecules, whose runs had their own cutoff and k-meshes, with no correction. The electrons' responses are plain r²SCAN's. The spectrum is of independent electrons on a finer mesh, with the empty bands raised by HSE06's shift. Tauc's line is fitted where α is 30,000 to 200,000 per cm, and no gap is given where it ends well below the cells' lowest transitions. The index is at 633 nm, from ε∞ in a finite field, with that spectrum's dispersion.", "check_against_measurements": {"summary": "Against measurements on dense films and bulk glasses of oxides and oxynitrides, this method's mean error, and its root-mean-square error in a change, were: density 1% low and 5% (45 cases); Young's modulus 18% low and 21% (29 cases); index 1% high and 3% (34 cases); dielectric constant κ 3% low and 37% (76 cases); Tauc gap 13% low and 23% (31 cases, and 1 with no value). Over amorphous materials of all sorts, they were 1% high and 2% for 50 bond lengths, and 1% high and 13% for 53 coordination numbers. No formation energy or thermal conductivity was compared.", "properties": {"density": {"bar": "met", "least_change_taken_as_resolved": "12%"}, "Young's modulus": {"bar": "missed, with an error in a change of 21% (23% among films), against a bar of 11% and 64% for predicting no change", "least_change_taken_as_resolved": "26%"}, "refractive index": {"bar": "missed, with an error in a change of 4.1% among films, against a bar of 3.5% and 19% for predicting no change", "least_change_taken_as_resolved": "7%"}, "dielectric constant κ": {"bar": "missed, with an error in a change of 37% (45% among films), against a bar of 15% and 90% for predicting no change", "least_change_taken_as_resolved": "57%"}, "Tauc gap": {"bar": "missed, with an error in a change of 23%, against a bar of 9% and 39% for predicting no change", "least_change_taken_as_resolved": "26%"}, "mean bond length": {"bar": "missed, with an error in a change of 2.7% among films, against a bar of 2% and 22% for predicting no change", "least_change_taken_as_resolved": "4%"}, "mean coordination number": {"bar": "missed, with an error in a change of 13% (15% among films), against a bar of 10% and 69% for predicting no change", "least_change_taken_as_resolved": "17%"}}}, "known_limit": "In the comparison with measurements, five of nine films with much La or Zr had a calculated κ of 1.6 to 1.8 times the measured one, though two of LaLuO₃ had a third too little. So a rise in κ that comes from adding either may not be real.", "atoms_in_the_cell": {"Al": 4, "O": 64, "Ti": 4, "Zr": 25}, "density_g_per_cm3": 5.053, "youngs_modulus_gpa": 147.43, "mean_coordination": 6.182, "mean_bond_length_angstrom": 2.08, "formation_energy_ev_per_atom": -3.577, "static_dielectric_constant": 21.673, "refractive_index": 2.156, "tauc_gap_ev": 4.655, "bulk_modulus_gpa": 117.734, "shear_modulus_gpa": 57.086, "electronic_dielectric_constant": 4.484, "hse06_gap_between_levels_at_gamma_ev": 4.613, "failures": [], "structure_from_the_learned_potential": {"cubic_cell_side_angstrom": 10.6, "positions_angstrom": {"Al": [[10.151, 2.554, 2.309], [2.027, 0.617, 1.18], [6.904, 4.478, 9.368], [1.4, 9.581, 8.691]], "O": [[4.625, 6.81, 8.409], [1.43, 3.783, 4.013], [6.335, 9.407, 8.412], [10.407, 2.172, 8.963], [1.495, 0.402, 7.555], [2.794, 6.41, 3.475], [3.57, 1.502, 0.961], [6.434, 0.644, 0.81], [7.891, 5.625, 2.376], [10.485, 5.217, 9.582], [6.659, 2.649, 3.567], [9.213, 2.58, 6.394], [2.632, 5.085, 8.928], [5.153, 4.759, 3.621], [8.576, 7.434, 7.927], [1.153, 2.944, 6.571], [9.525, 7.572, 10.291], [0.284, 5.978, 4.351], [2.177, 0.519, 4.615], [2.265, 4.13, 1.16], [8.771, 7.924, 5.375], [8.874, 1.573, 1.592], [7.798, 8.359, 3.087], [0.911, 1.43, 2.289], [4.672, 10.214, 2.811], [3.903, 3.506, 6.075], [1.25, 10.32, 10.442], [8.133, 3.559, 10.253], [4.284, 2.026, 4.046], [5.852, 9.989, 5.623], [4.271, 5.664, 0.463], [9.491, 2.983, 3.872], [5.761, 5.165, 6.028], [8.148, 10.585, 6.18], [7.043, 5.77, 10.591], [5.099, 1.064, 8.926], [8.555, 5.286, 5.111], [10.151, 9.582, 8.285], [5.374, 3.437, 1.239], [5.23, 7.168, 2.696], [2.638, 2.527, 9.04], [10.018, 9.586, 2.32], [7.479, 0.131, 3.619], [3.317, 9.808, 8.878], [3.523, 8.433, 4.611], [0.816, 8.69, 4.307], [10.27, 6.716, 1.939], [4.064, 0.909, 6.554], [6.319, 7.573, 5.326], [1.408, 7.921, 9.525], [6.554, 2.301, 6.066], [2.046, 9.699, 2.165], [10.27, 4.154, 1.582], [3.262, 6.148, 6.074], [10.185, 0.585, 4.934], [2.023, 7.166, 1.216], [1.218, 7.981, 7.094], [7.611, 4.951, 7.889], [5.24, 3.977, 9.039], [8.056, 0.776, 8.535], [9.162, 10.216, 0.021], [0.295, 5.34, 7.058], [4.172, 8.509, 0.435], [7.005, 8.883, 0.241]], "Ti": [[3.27, 0.92, 8.186], [5.486, 3.393, 4.917], [7.454, 9.121, 4.841], [0.617, 10.344, 3.675]], "Zr": [[0.443, 8.577, 0.824], [4.097, 10.36, 4.714], [1.351, 5.379, 2.386], [2.479, 2.481, 5.057], [8.269, 9.091, 9.161], [3.461, 8.197, 2.375], [5.33, 9.926, 10.108], [10.041, 0.805, 7.123], [10.322, 4.103, 5.397], [9.065, 5.514, 0.555], [0.976, 3.812, 8.487], [6.285, 0.589, 7.237], [7.562, 6.306, 6.509], [8.855, 1.708, 10.154], [1.661, 7.218, 5.34], [10.509, 6.964, 8.353], [8.15, 1.72, 4.752], [8.023, 9.994, 1.74], [3.336, 7.003, 9.881], [5.894, 5.477, 1.734], [5.367, 1.623, 2.222], [4.724, 6.488, 4.658], [4.273, 5.037, 7.548], [9.023, 6.77, 3.64], [3.729, 3.553, 10.587]]}}, "structure_relaxed_by_dft": {"cubic_cell_side_angstrom": 10.58, "positions_angstrom": {"Al": [[10.15, 2.558, 2.304], [2.029, 0.611, 1.165], [6.889, 4.465, 9.349], [1.407, 9.522, 8.616]], "O": [[4.637, 6.783, 8.408], [1.437, 3.779, 4.003], [6.304, 9.391, 8.408], [10.372, 2.169, 8.958], [1.473, 0.409, 7.533], [2.795, 6.405, 3.481], [3.586, 1.465, 0.938], [6.448, 0.668, 0.8], [7.878, 5.623, 2.371], [10.459, 5.218, 9.551], [6.662, 2.672, 3.565], [9.195, 2.588, 6.387], [2.631, 5.072, 8.913], [5.124, 4.744, 3.608], [8.536, 7.424, 7.905], [1.145, 2.951, 6.558], [9.489, 7.554, 10.265], [0.29, 5.969, 4.332], [2.177, 0.499, 4.602], [2.264, 4.111, 1.151], [8.771, 7.928, 5.363], [8.871, 1.564, 1.607], [7.766, 8.35, 3.086], [0.924, 1.43, 2.284], [4.662, 10.176, 2.791], [3.89, 3.501, 6.057], [1.266, 10.298, 10.399], [8.115, 3.558, 10.249], [4.287, 2.01, 4.039], [5.838, 9.961, 5.621], [4.27, 5.646, 0.461], [9.485, 2.978, 3.864], [5.753, 5.142, 6.01], [8.121, 10.573, 6.172], [7.03, 5.767, 10.557], [5.067, 1.067, 8.915], [8.545, 5.281, 5.09], [10.124, 9.533, 8.269], [5.375, 3.421, 1.236], [5.228, 7.152, 2.688], [2.614, 2.521, 9.025], [9.99, 9.566, 2.335], [7.445, 0.146, 3.619], [3.305, 9.765, 8.828], [3.521, 8.41, 4.616], [0.82, 8.663, 4.301], [10.256, 6.721, 1.927], [4.036, 0.907, 6.538], [6.314, 7.552, 5.32], [1.395, 7.896, 9.52], [6.534, 2.293, 6.06], [2.023, 9.677, 2.155], [10.259, 4.155, 1.582], [3.264, 6.141, 6.076], [10.168, 0.583, 4.935], [2.026, 7.146, 1.211], [1.261, 8.017, 7.104], [7.604, 4.921, 7.871], [5.232, 3.954, 9.024], [8.037, 0.762, 8.521], [9.159, 10.178, 0.031], [0.298, 5.372, 7.031], [4.15, 8.5, 0.426], [6.971, 8.869, 0.263]], "Ti": [[3.248, 0.912, 8.174], [5.485, 3.398, 4.915], [7.447, 9.115, 4.842], [0.616, 10.319, 3.674]], "Zr": [[0.443, 8.588, 0.811], [4.093, 10.335, 4.704], [1.359, 5.38, 2.375], [2.469, 2.466, 5.054], [8.233, 9.055, 9.156], [3.466, 8.183, 2.368], [5.309, 9.921, 10.111], [10.01, 0.81, 7.126], [10.313, 4.115, 5.374], [9.046, 5.512, 0.545], [0.96, 3.808, 8.475], [6.265, 0.586, 7.232], [7.549, 6.284, 6.495], [8.815, 1.696, 10.152], [1.665, 7.204, 5.345], [10.481, 6.975, 8.333], [8.141, 1.731, 4.746], [8.003, 9.975, 1.75], [3.323, 6.976, 9.859], [5.887, 5.456, 1.729], [5.368, 1.627, 2.226], [4.715, 6.478, 4.644], [4.268, 5.022, 7.532], [9.014, 6.776, 3.62], [3.723, 3.535, 10.562]]}}, "run_times": ["melt and quench on the learned potential PET-MAD-S 1.6 (with VASP's single points, to correct its pressure), 6 runs (97 to 102 atoms): 4,423 to 11,556 s each on 4 vCPUs (AMD EPYC, Intel Xeon).", "r²SCAN+rVV10 relaxation in VASP, 6 runs (97 to 102 atoms): 318 to 565 s each on 16 vCPUs (AMD EPYC, Intel Xeon).", "r²SCAN response to a field in VASP, 4 runs (97 to 102 atoms): 1,089 to 2,063 s each on 16 vCPUs (AMD EPYC, Intel Xeon).", "r²SCAN+rVV10 force constants in VASP, 4 runs (97 to 102 atoms): 590 to 852 s each on 16 vCPUs (AMD EPYC, Intel Xeon).", "r²SCAN+rVV10 elastic constants in VASP, 6 runs (97 to 102 atoms): 812 to 1,571 s each on 16 vCPUs (AMD EPYC).", "HSE06 levels in VASP, 4 runs (97 to 102 atoms): 223 to 460 s each on 16 vCPUs (AMD EPYC).", "r²SCAN optical spectrum in VASP, 4 runs (97 to 102 atoms): 610 to 1,001 s each on 16 vCPUs (AMD EPYC, Intel Xeon)."]}